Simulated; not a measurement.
{"film": "amorphous In–Ga–Zn oxide (In:Ga:Zn = 1:2:1)", "defect": "two H in an oxygen vacancy", "method": "Plane-wave PAW DFT in VASP 6.6.1, with the potentials In_d, Ga_d_GW, Zn, O and H, at 450 eV, in a periodic amorphous cell of about 72 metal atoms, made self-consistent at the one k-point (¼, ¼, ¼). Each run begins with a rough one in PBEsol, which in a charged cell gives a BRMIX warning, as it starts from neutral atoms. Every run is a single point at a structure that r²SCAN relaxed in our DFT code, in a cell that a learned potential had quenched. A defect's structure is a minimum from a search about one site. It needn't be the lowest there, nor its charge the stable one. The cell has one defect for about 100 O, and a uniform background cancels any charge. Its O are matched to the perfect film's by the least movement, which also names any vacant site, and a distance from the defect is from the nearest of that site and its H. r²SCAN and LAK are meta-GGAs, and HSE06 is a screened hybrid. A quadrupole coupling, as NMR sees it, is C_Q = eQV_zz/h, where V_zz is the largest principal value in size of the electric field gradient at the nucleus, with the atoms at rest and no spin. η is that tensor's asymmetry, from 0 to 1, and near 1 the sign of C_Q means little. Q is 2.85783 for ²H, −25.58 for ¹⁷O, 772 for ¹¹⁵In, 107 for ⁷¹Ga and 122 for ⁶⁷Zn, in mb (Pyykkö, Mol. Phys. 116, 1328, 2018), the last good to 8%. The cores are frozen, so their polarisation is left out. The atoms described are any H, any hydroxyl's O, the nearest metal to any H on metal and, where electrons are trapped, the nearby metal or pair of metals whose spheres gain most s electrons in r²SCAN. Beside an H, those must also match the metals that hold the electrons in our DFT code. If that leaves no O or no metal, the most changed one is added, which is that within 4 Å whose 1s level the defect moves most, up or down. In, Ga and Zn count as bonded to O within 2.65, 2.35 and 2.5 Å, and to H within 2.45, 2.2 and 2.25, and H to O within 1.3.", "film's_making": "The film is modelled by 8 cubic, periodic and stoichiometric cells of 171 atoms, with no surface and no hydrogen of their own. A learned potential cooled each from a melt, at 10 K/ps from 1,900 to 700 K, at no pressure. r²SCAN relaxed the cells to zero pressure, though a cube keeps a shear stress of about 1 GPa, and aged them: it put a vacancy (neutral, and +2) or a proton at each O, or a hydride beside each metal atom, relaxed, undid that and relaxed again, and kept any form that was over 0.04 eV lower with no O–O or metal–metal bond. A wider search can still find lower ones. A sputtered or ALD film isn't made so, and its structure may differ.", "known_errors": "Against PySCF's r²SCAN with all electrons in 11 small molecules, the gradients at In, Ga and Zn were on average 10 to 12% too small with the usual potentials, and 2 to 4% with semicore ones, which free the next s and p shells. With either they were about 4% too small at O, and 3% too large at H. In four cells of amorphous InGaZnO₄, semicore potentials raised In's by 10%, Ga's by 9% and Zn's by 4%. No value here is corrected for that. In five defects' cells with the usual potentials, a cutoff of 600 eV or four k-points moved an element's in r²SCAN by under 1% on average. No larger cell was tried, and no second code has repeated a film.", "lab_check": "Against seven measured couplings of Zn, Ga and O in crystalline oxides and hydroxides, r²SCAN's median miss was 20%, which misses our bar of 15%, LAK's 20% and HSE06's 18%. r²SCAN's were 20 to 26% too small at three Ga, 43% at the one Zn, and up to 17% too large at three O. With semicore potentials, which we tried afterwards, its median miss was 18%. We found none at In or H, or in a film.", "series": "Quadrupole couplings: pairs of H in oxygen vacancies in amorphous In–Ga–Zn oxide (In:Ga:Zn = 1:2:1)", "cell": {"name": "cell 5, site 157", "atoms_with_no_defect": "In18 Ga36 Zn18 O99", "side_Å": 13.03, "film's_density_g/cm³": 5.66}, "charge": "0", "hydrogen_is": "two H on metals", "metals_about_the_vacant_site_in_the_perfect_film": "In2GaZn", "atoms_within_4_Å_of_the_defect_or_described_below,_by_their_numbers_in_this_cell,_xyz_in_Å": "the vacant site: 0.12 -0.59 -0.88; H 170: 0.00 0.00 0.00; H 171: -0.12 -1.01 -1.60; Zn 68: -1.16 1.04 -0.43; Ga 33: -0.20 -0.28 -3.13; In 2: 1.26 -0.34 1.24; In 13: 0.78 -2.63 -1.43; O 103: 0.08 -2.15 -3.72; O 132: -1.44 0.96 -2.31; O 165: -2.59 0.11 0.49; O 166: 1.48 0.64 -2.91; O 168: -1.15 -3.51 -1.55; O 74: 0.94 1.67 1.93; O 147: 1.35 -2.45 0.77; O 145: -0.65 2.85 0.04; O 134: -0.27 -1.10 2.70; O 154: 2.92 0.36 0.15; Ga 19: -1.99 -0.66 2.08; O 149: 2.80 -2.13 -1.60; In 7: 3.24 -0.11 -1.83; Ga 52: -1.30 -3.42 -3.60; Ga 28: -2.67 -3.04 -0.61; Zn 58: 1.21 3.12 0.68; O 87: -3.53 -1.69 -1.55; O 161: -1.99 -2.66 1.12; O 131: -0.58 0.42 -4.78; O 115: -1.96 1.16 2.82; Zn 61: -1.37 3.03 1.89; O 148: 1.20 -4.65 -1.00; In 8: -0.01 -3.20 2.30", "nuclei": [{"nucleus": "²H of atom 170", "is": "an H on metal", "neighbours_(and_how_many_O_each_metal_has)": "Zn at 1.62 Å (3 O), In at 1.80 Å (5 O); nearest O at 2.64 and 2.72 Å; H at 1.90 Å", "C_Q_MHz": {"r²SCAN": 0.093, "LAK": 0.095, "HSE06": 0.095}, "η": {"r²SCAN": 0.15, "LAK": 0.15, "HSE06": 0.14}}, {"nucleus": "²H of atom 171", "is": "an H on metal", "neighbours_(and_how_many_O_each_metal_has)": "Ga at 1.70 Å (4 O), In at 1.86 Å (5 O); nearest O at 2.41 and 2.48 Å; H at 1.90 Å", "C_Q_MHz": {"r²SCAN": 0.059, "LAK": 0.061, "HSE06": 0.061}, "η": {"r²SCAN": 0.53, "LAK": 0.53, "HSE06": 0.51}}, {"nucleus": "¹⁷O of atom 74", "is": "the most changed O within 4 Å", "neighbours_(and_how_many_O_each_metal_has)": "Ga at 1.81 Å (5 O), Zn at 1.93 Å (4 O), In at 2.15 Å (5 O)", "from_the_defect_Å": 2.72, "in_the_perfect_film": "Ga at 1.83 Å (5 O), Zn at 1.94 Å (4 O), In at 2.14 Å (6 O)", "moved_from_there_Å": 0.2, "in_the_perfect_film_in_r²SCAN": {"C_Q_MHz": 2.82, "η": 0.27}, "C_Q_MHz": {"r²SCAN": -2.34, "LAK": -2.24, "HSE06": -2.42}, "η": {"r²SCAN": 0.81, "LAK": 0.78, "HSE06": 0.86}}, {"nucleus": "⁶⁷Zn of atom 68", "is": "the nearest metal to an H on metal", "neighbours": "O at 1.90, 1.93 and 1.94 Å; H at 1.62 Å; nearest metal Zn at 3.05 Å", "from_the_defect_Å": 1.62, "in_the_perfect_film": "O at 1.92, 1.93, 1.96 and 1.99 Å; nearest metal Ga at 2.90 Å", "moved_from_there_Å": 0.16, "in_the_perfect_film_in_r²SCAN": {"C_Q_MHz": 17.3, "η": 0.28}, "C_Q_MHz": {"r²SCAN": 13.7, "LAK": 13.6, "HSE06": 13.8}, "η": {"r²SCAN": 0.48, "LAK": 0.47, "HSE06": 0.49}}, {"nucleus": "⁷¹Ga of atom 33", "is": "the nearest metal to an H on metal", "neighbours": "O at 1.83, 1.92, 1.94 and 1.99 Å; H at 1.70 Å; nearest metal Ga at 2.97 Å", "from_the_defect_Å": 1.7, "in_the_perfect_film": "O at 1.87, 1.88, 1.90, 1.92 and 2.18 Å; nearest metal Ga at 2.88 Å", "moved_from_there_Å": 0.19, "in_the_perfect_film_in_r²SCAN": {"C_Q_MHz": 8.9, "η": 0.31}, "C_Q_MHz": {"r²SCAN": -21.6, "LAK": -21.9, "HSE06": -22.2}, "η": {"r²SCAN": 0.69, "LAK": 0.69, "HSE06": 0.7}}], "other_atoms_within_4_Å": {"columns": "the atom (and its neighbours), its distance from the defect in Å, C_Q in MHz in the perfect film in r²SCAN, the same here in r²SCAN, LAK and HSE06, and η here in r²SCAN", "rows": ["In 2 (5 O and 1 H, was 6 O) 1.80 238 62 63 64 0.55", "In 13 (5 O and 1 H, was 6 O) 1.86 177 348 346 367 0.16", "O 103 (InGa2Zn) 2.41 2.36 -2.91 -2.86 -2.97 1.00", "O 132 (Ga2Zn) 2.48 -4.20 4.14 3.79 4.35 0.85", "O 165 (Ga2Zn) 2.64 6.20 6.09 5.76 6.26 0.57", "O 166 (InGa2) 2.64 5.72 5.59 5.11 5.89 0.64", "O 168 (InGa2Zn) 2.70 -2.35 -2.74 -2.60 -2.91 0.07", "O 147 (In4) 2.77 -2.35 -2.00 -1.90 -2.08 0.58", "O 145 (InZn3) 2.92 -2.43 -1.88 -1.75 -2.00 0.88", "O 134 (In3Ga, was In2Ga) 2.92 2.73 -2.63 -2.53 -2.71 0.26", "O 154 (In2Zn) 2.94 4.61 4.71 4.31 4.97 0.17", "Ga 19 (5 O) 2.96 16.3 14.1 14.4 14.7 0.95", "O 149 (In3) 3.12 4.59 4.73 4.39 4.93 0.56", "In 7 (5 O) 3.29 94 85 82 92 0.85", "Ga 52 (5 O) 3.35 -20.5 -19.0 -19.2 -20.1 0.51", "Ga 28 (4 O) 3.41 17.0 14.7 14.6 15.2 0.66", "Zn 58 (4 O) 3.41 16.5 15.5 15.7 15.9 0.77", "O 87 (Ga2Zn) 3.48 4.95 4.89 4.43 5.11 0.37", "O 161 (In2Ga2) 3.50 2.47 2.14 1.94 2.32 0.72", "O 131 (Ga2) 3.51 -5.40 -4.81 -4.44 -5.03 0.85", "O 115 (Ga2Zn2) 3.63 1.78 1.75 1.62 1.86 0.79", "Zn 61 (5 O, was 4 O) 3.82 -24.0 -23.9 -24.3 -24.5 0.44", "O 148 (InGaZn) 3.92 3.97 3.70 3.34 3.94 0.66", "In 8 (6 O) 3.93 255 226 225 236 0.95"]}, "run_times": ["r²SCAN ground state, with core levels and field gradients, in VASP, 2 runs (171 to 172 atoms): 551 to 953 s each on 16 vCPUs (AMD EPYC, Intel Xeon).", "LAK ground state, with core levels and field gradients, in VASP (172 atoms): 757 s on 16 vCPUs (Intel Xeon).", "HSE06 ground state, with core levels and field gradients, in VASP (172 atoms): 2,792 s on 16 vCPUs (Intel Xeon)."]}